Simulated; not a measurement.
{"formula": "C3H12N12O2", "space_group": "P-1", "property": "band gap", "method": {"name": "HSE06, without phonons or spin–orbit coupling, but for the values that name the coupling", "program": "dft", "known_error": "In our tests on crystals of molecules or rare-gas atoms, HSE06's gap was 2 to 4.6 eV narrower than our G₀W₀'s and 3.8 narrower than one measured band gap, though 0.3 above one edge of absorption."}, "notes": ["Coordinates of k are in the reciprocal axes of the conventional cell."], "structure": {"cell": {"a": 6.644, "b": 7.54, "c": 10.806, "alpha": 97.2, "beta": 104.71, "gamma": 104.07}, "sites": [["C", "2i", 0.0769, 0.2899, 0.4981], ["C", "2i", 0.2403, 0.1983, 0.9909], ["C", "2i", 0.2783, 0.6709, 0.0456], ["H", "2i", 0.0062, 0.2605, 0.2225], ["H", "2i", 0.1009, 0.3838, 0.6853], ["H", "2i", 0.102, 0.1342, 1.0229], ["H", "2i", 0.1709, 0.1237, 0.2487], ["H", "2i", 0.1876, 0.9217, 0.6125], ["H", "2i", 0.266, 0.9474, 0.4066], ["H", "2i", 0.2211, 0.1278, 0.8926], ["H", "2i", 0.3226, 0.3901, 0.4238], ["H", "2i", 0.3716, 0.7941, 0.473], ["H", "2i", 0.3893, 0.1944, 0.0596], ["H", "2i", 0.3921, 0.6525, 0.6796], ["H", "2i", 0.4716, 0.4697, 0.7158], ["O", "2i", 0.4229, 0.1678, 0.7249], ["O", "2i", 0.4508, 0.0727, 0.2778], ["N", "2i", 0.0649, 0.1787, 0.2828], ["N", "2i", 0.119, 0.8291, 0.5258], ["N", "2i", 0.158, 0.4444, 0.881], ["N", "2i", 0.1647, 0.4127, 0.6111], ["N", "2i", 0.1818, 0.2871, 0.4079], ["N", "2i", 0.1765, 0.622, 0.9148], ["N", "2i", 0.2291, 0.8206, 0.4318], ["N", "2i", 0.246, 0.3905, 0.9873], ["N", "2i", 0.3024, 0.8481, 0.1062], ["N", "2i", 0.3239, 0.5248, 0.0935], ["N", "2i", 0.3835, 0.5189, 0.6428], ["N", "2i", 0.4455, 0.9132, 0.2206]], "relaxed_in": "r²SCAN+rVV10", "starting_structure": "a measured one from the Crystallography Open Database"}, "values": {"band_gap_eV": 4.45, "gap_type": "indirect", "valence_top_at": "zone-boundary point k = (0.5, 0, −0.5)", "conduction_bottom_at": "zone-boundary point k = (0.5, −0.5, 0)", "least_direct_gap_eV": 4.49, "least_direct_gap_at": "zone-boundary point k = (−0.5, 0.5, 0.5)", "band_gap_with_spin_orbit_eV": 4.45}, "ground_state": {"method": "r²SCAN+rVV10", "program": "dft", "energy_above_hull_meV_per_atom": 370, "band_gap_eV": 3.5, "magnetic_order": "none"}, "notes_on_the_results": {"notes": ["Spin–orbit coupling doesn't change the gap in r²SCAN on this structure, and so is taken not to change HSE06's.", "The remaining notes are on the crystal's structure and ground state.", "Its volume ends 5% smaller than in the measured structure from which it began. The calculation leaves out thermal and zero-point expansion."]}, "run_times": {"this_property": ["HSE06 single point with band energies (58 atoms, 18 k-points, bands at 7 k-points): 64 s on 16 vCPUs (Intel Xeon).", "r²SCAN single point, 2 runs (58 atoms): 17 s (24 k-points) and 29 s (90 k-points) on 16 vCPUs (Intel Xeon).", "r²SCAN single point with band energies, 3 runs (58 atoms, 24 k-points): from 18 s (bands at 15 k-points) to 35 s (bands at 75 k-points) on 16 vCPUs (Intel Xeon), summing to 79 s.", "r²SCAN+SOC single point with band energies (58 atoms, 24 k-points, with a search for the band edges over many further k-points): 23 s on 16 vCPUs (AMD EPYC).", "Together these used 57 vCPU-minutes.", "Of these, the runs added for a study of the band edges with spin–orbit coupling (methods run: r²SCAN, r²SCAN+SOC) used 39 vCPU-minutes.", "A calculation may also rest on runs that weren't added for it."]}}